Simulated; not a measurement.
{"formula": "NaPuSn2Br8", "space_group": "P-1", "property": "magnetic ground state among collinear orders", "method": {"name": "r²SCAN+rVV10", "program": "dft", "known_error": "On compounds of Ce, Yb and the actinides in our tests, it told rightly whether a magnet has a net moment or is an antiferromagnet in 29 of 41, and gave moments to 30 of 43 that have no magnetic order."}, "notes": ["The moments are spins alone, and a site's is that within a sphere whose radius is about 0.4 of its atom's shortest bond.", "The values with spin–orbit coupling rest on a further run, with no atom moved and the spins started along c. All the others leave it out. A small change in an actinide's spin doesn't show that the coupling matters little.", "A partly filled 5f shell has several states in r²SCAN, and a calculation can end in one that is up to 0.1 eV per atom above the lowest, with another gap and another ranking of the magnetic orders.", "The moments on plutonium are the spins alone, without the orbital moment, which opposes the spin and is usually as large or larger. The real moments on plutonium, and their order, may be quite different, or they may vanish. With five 5f electrons plutonium's real moment is about 1 μB at most, and with six it is zero, so a larger spin here doesn't mean a larger real moment.", "r²SCAN puts the filled 5f levels of plutonium too high and the empty ones too low, so the real gap may be much wider than r²SCAN's, as it was by 1.5 to 2 eV in our tests of three dioxides.", "With spin–orbit coupling a gap in r²SCAN+rVV10 is usually too narrow, so it needn't be nearer the real one than the gap without."], "caution": "Some of these results are doubtful; see the notes after them.", "values": {"magnetic_order": "ferromagnetic", "kind_of_order_is_decided_in_this_method": false, "net_moment_μB_per_formula_unit": 5.0, "magnetisation_T": 0.14, "site_moments_μB": {"Pu": 4.81}, "with_spin_orbit": {"sizes_of_spin_moments_μB": {"Pu": 4.63}, "net_spin_moment_μB_per_formula_unit": 4.85}, "without_it_on_the_same_k_points": {"sizes_of_spin_moments_μB": {"Pu": 4.81}, "net_spin_moment_μB_per_formula_unit": 5.0}, "list_of_orders": [{"order": "spins opposed in all of the Pu–Pu pairs at 6.59 Å, none at 7.08 Å and none at 8.67 Å", "energy_meV_per_magnetic_atom": -0.4}, {"order": "spins opposed in none of the Pu–Pu pairs at 6.59 Å, all at 7.08 Å and none at 8.67 Å", "energy_meV_per_magnetic_atom": -0.3}, {"order": "spins opposed in none of the Pu–Pu pairs at 6.59 Å, all at 7.08 Å and all at 8.67 Å", "energy_meV_per_magnetic_atom": -0.3}, {"order": "spins opposed in all of the Pu–Pu pairs at 6.59 Å, none at 7.08 Å and all at 8.67 Å", "energy_meV_per_magnetic_atom": -0.2}, {"order": "parallel spins", "energy_meV_per_magnetic_atom": 0}]}, "structure": {"cell": {"a": 6.57, "b": 7.041, "c": 8.74, "alpha": 89.37, "beta": 90.23, "gamma": 89.13}, "sites": [["Na", "1a", 0, 0, 0], ["Pu", "1b", 0, 0, 0.5], ["Sn", "2i", 0.5088, 0.4968, 0.2401], ["Br", "2i", 0.2352, 0.8372, 0.2537], ["Br", "2i", 0.2584, 0.87, 0.7483], ["Br", "2i", 0.234, 0.3383, 0.4791], ["Br", "2i", 0.2549, 0.349, 0.017]], "relaxed_in": "r²SCAN+rVV10", "starting_structure": "a calculated one from the Alexandria database"}, "ground_state": {"method": "r²SCAN+rVV10", "program": "dft", "energy_above_hull_meV_per_atom": 47}, "notes_on_the_results": {"notes": ["By their coarse meshes of k-points, the list's energies can be several meV off.", "The lowest orders that were compared lie within 1 meV per magnetic atom of each other, so in this method the crystal would order only below about 10 K, if at all, unless other pairs of spins couple more strongly.", "The magnetic order is undecided, since the lowest states are too close to rank with confidence. One of them has opposed spins and no net moment, and the values are for another.", "This is the lowest state found from eight collinear starts. The list's distances and energies, per Pu, are from rougher runs with fewer k-points, on the structure relaxed from parallel spins. With the two compared states relaxed and with the full k-points, the best other state lies 0.1 meV per Pu higher. In the rougher runs, an opposed order at −0.4 meV per Pu has a gap in r²SCAN+rVV10 that is 0.08 eV wider than parallel spins'. The list leaves out further states, from +0.1 up."]}}